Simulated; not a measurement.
{"material": "amorphous GeO₂ on SiGe", "family": "amorphous insulators on silicon, germanium and other cubic channels", "design": {"channel": "SiGe", "host": "Ge", "guest": null, "share": 0.4, "nitrogen": 0}, "what": "one periodic stack of amorphous GeO₂ and SiGe(001), with two interfaces", "formula": "Ge88O104Si44", "method": "A stack is periodic, with two abrupt interfaces on SiGe(001), and has no native oxide, interlayer, hydrogen or fixed charge. The insulator has just enough extra anions to take the electrons of the faces' cut bonds. The channel is an unstrained, ordered cell of eight atoms, and not a random alloy. The insulator was melted and quenched between the faces by the learned potential PET-MAD, with every mass set to 25 u, under restraints that keep the channel whole, its back bonds free of anions, the anions apart and the film unpolarised. Then r²SCAN relaxed it for up to about eight steps at one k-point, with the channel's inner planes held, and lined up the two sides by the potentials at their atoms. The insulator's edges are medians over 6 cells of the glass alone, which PET-MAD quenched and r²SCAN relaxed. They are from PBE0 with 1/ε∞ of exact exchange, in one snapshot of PET-MAD's zero-point and 300 K vibrations. The channel's edges are HSE06's at r²SCAN's lattice, with the valence edge raised as spin–orbit coupling raises r²SCAN's. The code is our DFT code, but for the channel's lattice and spin–orbit shift and the glass's ε∞, which are VASP's.", "check_against_measurements": {"summary": "This method failed its check, against internal photoemission from one group on 12 channels and photoemission from seven groups on silicon. Between channels, a change in the insulator's conduction edge over the channel's valence edge was 0.68 eV off (root mean square), where 0.5 was allowed and predicting no change gives 0.70. A change of insulator was 0.69 eV off for electrons, against 0.64, and 0.87 for holes, against 0.92. Without silica, both were about twice as far off as predicting no change. Against internal photoemission, the conduction edges of insulators other than silica lay 0.5 eV too low on silicon, on average, and 0.5 eV too high on germanium. Barriers for holes were 0.7 eV too high on average, and Al₂O₃'s and HfO₂'s on silicon 0.9 to 2.3 eV too high. Nine of the alloy channels weren't compared, SiGe among them. The channel's gap, which the barrier for electrons subtracts, is unchecked, as are the density, the permittivity and the bonds.", "properties": {}}, "caveats": ["The potential feels no long-range field, and it sets where the ions near the interface end up, and so the interface's dipole. Melting eight pairs again in r²SCAN moved their mean barriers by up to 0.7 eV, and the standard errors leave that out.", "A stack has a gap if r²SCAN gives it over 0.3 eV at its one k-point. The others are averaged in, and the mean is unsound if they are the majority.", "By our own rule, a cell is partly crystallised if its cations' strongest Bragg peak is over half a perfect crystal's. Glassy ones have 0.15 to 0.4 of it, and some lie between.", "The hybrid's gaps of these glasses can miss those of real films by about 2 eV either way. Silica's is 9.9 eV against a measured 8.9 (Afanas'ev and Stesmans, 2000)."], "this_stack": {"electron_barrier_ev": 0.907, "hole_barrier_ev": 4.858, "r2scan_gap_at_one_k_point_ev": 0.316}, "mean_of_all_stacks": {"electron_barrier_ev": null, "hole_barrier_ev": null, "percent_with_a_gap": 40.0}, "partly_crystallised": false, "strongest_bragg_peak_of_the_cations": 0.203, "mean_atom_of_the_channel_faces": {"bonds_to_insulator_anions": 2.125, "bonds_to_insulator_cations": 0.0, "bonds_along_the_face": 0.0, "share_with_under_four_bonds": 0.0}, "largest_force_left_ev_angstrom": 0.148, "quench_ps": 13.8, "structure_from_learned_potential": {"lattice_angstrom": [[11.106, 0.0, 0.0], [0.0, 11.106, 0.0], [0.0, 0.0, 33.461]], "sites_fractional": [["Si", 0.9718, 0.983, 0.418], ["Ge", 0.2513, 0.2527, 0.4076], ["Si", 0.0547, 0.5266, 0.4288], ["Ge", 0.2386, 0.7551, 0.4096], ["Si", 0.5369, 0.0207, 0.4163], ["Ge", 0.7355, 0.2427, 0.4208], ["Si", 0.4693, 0.4597, 0.4192], ["Ge", 0.7744, 0.7643, 0.4147], ["Si", 0.1112, 0.3849, 0.3727], ["Ge", 0.3869, 0.1164, 0.373], ["Si", 0.1093, 0.8829, 0.372], ["Ge", 0.3919, 0.628, 0.3772], ["Si", 0.6195, 0.3763, 0.376], ["Ge", 0.8776, 0.129, 0.3759], ["Si", 0.6321, 0.8796, 0.3733], ["Ge", 0.8913, 0.6135, 0.375], ["Si", 0.0006, 0.2515, 0.3327], ["Ge", 0.2473, 0.0003, 0.3325], ["Si", 0.9997, 0.7481, 0.3314], ["Ge", 0.2515, 0.5055, 0.3338], ["Si", 0.5049, 0.2492, 0.3324], ["Ge", 0.7512, 0.0061, 0.3319], ["Si", 0.5088, 0.7525, 0.3333], ["Ge", 0.7471, 0.5014, 0.334], ["Si", 0.1223, 0.125, 0.2904], ["Ge", 0.3778, 0.375, 0.2904], ["Si", 0.1223, 0.625, 0.2904], ["Ge", 0.3778, 0.875, 0.2904], ["Si", 0.6223, 0.125, 0.2904], ["Ge", 0.8778, 0.375, 0.2904], ["Si", 0.6223, 0.625, 0.2904], ["Ge", 0.8778, 0.875, 0.2904], ["Si", 0.0027, 0.0, 0.2489], ["Ge", 0.2472, 0.25, 0.2489], ["Si", 0.0027, 0.5, 0.2489], ["Ge", 0.2472, 0.75, 0.2489], ["Si", 0.5027, 0.0, 0.2489], ["Ge", 0.7472, 0.25, 0.2489], ["Si", 0.5027, 0.5, 0.2489], ["Ge", 0.7472, 0.75, 0.2489], ["Si", 0.1223, 0.375, 0.2074], ["Ge", 0.3778, 0.125, 0.2074], ["Si", 0.1223, 0.875, 0.2074], ["Ge", 0.3778, 0.625, 0.2074], ["Si", 0.6223, 0.375, 0.2074], ["Ge", 0.8778, 0.125, 0.2074], ["Si", 0.6223, 0.875, 0.2074], ["Ge", 0.8778, 0.625, 0.2074], ["Si", 0.0027, 0.25, 0.166], ["Ge", 0.2472, 0.0, 0.166], ["Si", 0.0027, 0.75, 0.166], ["Ge", 0.2472, 0.5, 0.166], ["Si", 0.5027, 0.25, 0.166], ["Ge", 0.7472, 0.0, 0.166], ["Si", 0.5027, 0.75, 0.166], ["Ge", 0.7472, 0.5, 0.166], ["Si", 0.1223, 0.125, 0.1245], ["Ge", 0.3778, 0.375, 0.1245], ["Si", 0.1223, 0.625, 0.1245], ["Ge", 0.3778, 0.875, 0.1245], ["Si", 0.6223, 0.125, 0.1245], ["Ge", 0.8778, 0.375, 0.1245], ["Si", 0.6223, 0.625, 0.1245], ["Ge", 0.8778, 0.875, 0.1245], ["Si", 0.0072, 0.9978, 0.0849], ["Ge", 0.2486, 0.2507, 0.0811], ["Si", 0.0074, 0.4955, 0.0819], ["Ge", 0.2533, 0.7422, 0.0839], ["Si", 0.5063, 0.0022, 0.0817], ["Ge", 0.7475, 0.2495, 0.0817], ["Si", 0.508, 0.4999, 0.0815], ["Ge", 0.7471, 0.7502, 0.0828], ["Si", 0.1175, 0.3682, 0.0368], ["Ge", 0.3974, 0.1403, 0.0399], ["Si", 0.1338, 0.8721, 0.0456], ["Ge", 0.3855, 0.6291, 0.0407], ["Si", 0.6342, 0.3823, 0.0379], ["Ge", 0.8968, 0.1355, 0.0448], ["Si", 0.6244, 0.8764, 0.0397], ["Ge", 0.8957, 0.6363, 0.044], ["Si", 0.0596, 0.2098, 0.9881], ["Ge", 0.2553, 0.009, 0.0071], ["Si", 0.0004, 0.776, 0.0018], ["Ge", 0.2699, 0.4895, 0.9996], ["Si", 0.4918, 0.29, 0.9946], ["Ge", 0.7878, 0.9829, 0.0063], ["Si", 0.5252, 0.732, 0.9973], ["Ge", 0.7568, 0.5378, 0.9991], ["O", 0.3885, 0.7291, 0.5811], ["Ge", 0.2663, 0.0032, 0.5545], ["Ge", 0.959, 0.2523, 0.8389], ["O", 0.1126, 0.144, 0.7201], ["Ge", 0.3826, 0.8659, 0.4816], ["O", 0.8682, 0.705, 0.5246], ["O", 0.9415, 0.1917, 0.9605], ["O", 0.5091, 0.93, 0.6623], ["Ge", 0.3814, 0.7697, 0.7707], ["O", 0.361, 0.3664, 0.4157], ["O", 0.8726, 0.0305, 0.8863], ["O", 0.1522, 0.4086, 0.5656], ["O", 0.9354, 0.4671, 0.6081], ["O", 0.0084, 0.406, 0.8369], ["Ge", 0.536, 0.5059, 0.8549], ["O", 0.723, 0.0719, 0.6615], ["O", 0.3064, 0.987, 0.9574], ["O", 0.3752, 0.5053, 0.6763], ["Ge", 0.7632, 0.258, 0.7742], ["O", 0.0701, 0.2574, 0.5133], ["O", 0.6274, 0.1252, 0.4323], ["O", 0.7694, 0.2483, 0.909], ["Ge", 0.1196, 0.1377, 0.4856], ["O", 0.8061, 0.2515, 0.8252], ["O", 0.0482, 0.5956, 0.7805], ["O", 0.3147, 0.1352, 0.5776], ["O", 0.0718, 0.7104, 0.9658], ["O", 0.2655, 0.3444, 0.8909], ["Ge", 0.5106, 0.7475, 0.9014], ["O", 0.9286, 0.2003, 0.6207], ["Ge", 0.9122, 0.0763, 0.6523], ["O", 0.6207, 0.5506, 0.8131], ["O", 0.4889, 0.281, 0.5323], ["O", 0.1654, 0.2531, 0.9568], ["O", 0.013, 0.3563, 0.7614], ["O", 0.5519, 0.2448, 0.9536], ["O", 0.4457, 0.6244, 0.8749], ["Ge", 0.1318, 0.411, 0.5116], ["Ge", 0.854, 0.3328, 0.6032], ["Ge", 0.5098, 0.2548, 0.7376], ["O", 0.7561, 0.4076, 0.7585], ["O", 0.6161, 0.9785, 0.738], ["Ge", 0.4698, 0.6769, 0.5407], ["O", 0.1711, 0.6583, 0.7086], ["Ge", 0.627, 0.4983, 0.7632], ["Ge", 0.125, 0.3081, 0.9105], ["O", 0.7381, 0.8219, 0.6842], ["Ge", 0.1311, 0.864, 0.8003], ["O", 0.4196, 0.717, 0.4928], ["O", 0.1625, 0.6224, 0.4246], ["O", 0.158, 0.4483, 0.6456], ["O", 0.0248, 0.1519, 0.805], ["O", 0.6731, 0.9706, 0.8249], ["Ge", 0.4351, 0.2362, 0.5795], ["O", 0.2594, 0.7696, 0.8046], ["Ge", 0.1224, 0.4569, 0.7787], ["Ge", 0.0153, 0.2008, 0.7553], ["O", 0.9417, 0.455, 0.5202], ["O", 0.112, 0.0852, 0.0052], ["O", 0.2852, 0.389, 0.4982], ["O", 0.4785, 0.7625, 0.9528], ["O", 0.2376, 0.168, 0.4525], ["O", 0.2881, 0.2522, 0.6677], ["Ge", 0.2897, 0.0743, 0.8259], ["Ge", 0.2652, 0.15, 0.7049], ["O", 0.4948, 0.8969, 0.8855], ["O", 0.077, 0.941, 0.9225], ["Ge", 0.6414, 0.8893, 0.7811], ["Ge", 0.722, 0.6657, 0.5071], ["O", 0.3022, 0.7741, 0.6547], ["O", 0.1989, 0.0029, 0.7912], ["O", 0.2054, 0.9025, 0.5894], ["O", 0.696, 0.7198, 0.4588], ["Ge", 0.0927, 0.5014, 0.6016], ["O", 0.227, 0.4322, 0.7395], ["O", 0.3941, 0.626, 0.7504], ["O", 0.3864, 0.3854, 0.9864], ["O", 0.8933, 0.8683, 0.9901], ["O", 0.5525, 0.1521, 0.877], ["O", 0.0494, 0.8346, 0.7567], ["O", 0.1005, 0.6323, 0.8821], ["O", 0.7333, 0.3292, 0.6383], ["Ge", 0.8025, 0.3831, 0.5113], ["Ge", 0.6366, 0.208, 0.6462], ["O", 0.7861, 0.2926, 0.469], ["O", 0.0326, 0.2072, 0.8831], ["O", 0.6175, 0.1988, 0.7714], ["O", 0.4629, 0.5227, 0.5456], ["Ge", 0.8391, 0.1207, 0.9283], ["O", 0.0896, 0.4148, 0.457], ["O", 0.2523, 0.5498, 0.9501], ["O", 0.5551, 0.1643, 0.6047], ["Ge", 0.6141, 0.2683, 0.9056], ["O", 0.4905, 0.9414, 0.4534], ["O", 0.5034, 0.41, 0.7473], ["O", 0.6292, 0.6325, 0.9939], ["O", 0.2708, 0.0187, 0.6766], ["O", 0.6209, 0.7251, 0.5419], ["Ge", 0.045, 0.6872, 0.738], ["O", 0.221, 0.4747, 0.8193], ["O", 0.3671, 0.8732, 0.7322], ["O", 0.2623, 0.0356, 0.8759], ["O", 0.519, 0.7971, 0.7946], ["O", 0.6045, 0.4224, 0.894], ["Ge", 0.5459, 0.0121, 0.8533], ["O", 0.3864, 0.9418, 0.5272], ["Ge", 0.7696, 0.7221, 0.7245], ["O", 0.3734, 0.1758, 0.7428], ["O", 0.8623, 0.1753, 0.7421], ["O", 0.8866, 0.7884, 0.9094], ["Ge", 0.2328, 0.9368, 0.9149], ["O", 0.4521, 0.3872, 0.8346], ["Ge", 0.2927, 0.5579, 0.7171], ["O", 0.1302, 0.6582, 0.6009], ["O", 0.9466, 0.6013, 0.4533], ["O", 0.0295, 0.4307, 0.9195], ["Ge", 0.644, 0.9469, 0.6878], ["O", 0.3956, 0.3667, 0.6059], ["O", 0.7697, 0.8037, 0.7697], ["Ge", 0.3046, 0.3929, 0.6474], ["O", 0.2537, 0.8526, 0.4525], ["O", 0.2683, 0.7821, 0.9107], ["Ge", 0.4321, 0.4141, 0.51], ["O", 0.8541, 0.5679, 0.8698], ["O", 0.5084, 0.4614, 0.4657], ["Ge", 0.1724, 0.6653, 0.9275], ["Ge", 0.9671, 0.9036, 0.8868], ["O", 0.1259, 0.5869, 0.5152], ["O", 0.0127, 0.0621, 0.4558], ["O", 0.9106, 0.6655, 0.712], ["Ge", 0.3015, 0.3581, 0.8404], ["O", 0.8782, 0.8793, 0.432], ["O", 0.6582, 0.6985, 0.8945], ["O", 0.261, 0.2254, 0.8168], ["O", 0.6544, 0.6155, 0.729], ["Ge", 0.9984, 0.5131, 0.8757], ["O", 0.1529, 0.0236, 0.5197], ["O", 0.8165, 0.562, 0.9502], ["Ge", 0.9759, 0.6075, 0.5052], ["O", 0.0325, 0.8666, 0.8411], ["O", 0.741, 0.0374, 0.9586], ["O", 0.4377, 0.0335, 0.816], ["O", 0.7065, 0.5078, 0.5093], ["Ge", 0.3634, 0.8943, 0.6807], ["Ge", 0.2523, 0.7587, 0.6049], ["O", 0.7869, 0.3031, 0.5566], ["O", 0.5475, 0.2323, 0.6874], ["Ge", 0.8007, 0.6577, 0.9089]]}, "structure_after_r2scan": {"lattice_angstrom": [[11.106, 0.0, 0.0], [0.0, 11.106, 0.0], [0.0, 0.0, 33.461]], "sites_fractional": [["Si", 0.9652, 0.9786, 0.4171], ["Ge", 0.2436, 0.2521, 0.4084], ["Si", 0.0598, 0.5075, 0.4269], ["Ge", 0.2312, 0.7497, 0.4096], ["Si", 0.5271, 0.0162, 0.415], ["Ge", 0.7256, 0.2357, 0.4197], ["Si", 0.4602, 0.458, 0.4188], ["Ge", 0.7628, 0.7684, 0.4138], ["Si", 0.1084, 0.3824, 0.3701], ["Ge", 0.3794, 0.1158, 0.3728], ["Si", 0.1066, 0.8805, 0.3729], ["Ge", 0.3876, 0.628, 0.3785], ["Si", 0.6126, 0.3727, 0.3773], ["Ge", 0.8723, 0.1275, 0.3766], ["Si", 0.6246, 0.8793, 0.3713], ["Ge", 0.8702, 0.6269, 0.3711], ["Si", 0.9956, 0.2472, 0.3322], ["Ge", 0.2435, 0.997, 0.3322], ["Si", 0.0002, 0.748, 0.3313], ["Ge", 0.2513, 0.5049, 0.3335], ["Si", 0.5013, 0.2467, 0.3325], ["Ge", 0.75, 0.0043, 0.3316], ["Si", 0.504, 0.7483, 0.3328], ["Ge", 0.7411, 0.4933, 0.3337], ["Si", 0.1223, 0.125, 0.2904], ["Ge", 0.3778, 0.375, 0.2904], ["Si", 0.1223, 0.625, 0.2904], ["Ge", 0.3778, 0.875, 0.2904], ["Si", 0.6223, 0.125, 0.2904], ["Ge", 0.8778, 0.375, 0.2904], ["Si", 0.6223, 0.625, 0.2904], ["Ge", 0.8778, 0.875, 0.2904], ["Si", 0.0027, 0.0, 0.2489], ["Ge", 0.2472, 0.25, 0.2489], ["Si", 0.0027, 0.5, 0.2489], ["Ge", 0.2472, 0.75, 0.2489], ["Si", 0.5027, 0.0, 0.2489], ["Ge", 0.7472, 0.25, 0.2489], ["Si", 0.5027, 0.5, 0.2489], ["Ge", 0.7472, 0.75, 0.2489], ["Si", 0.1223, 0.375, 0.2074], ["Ge", 0.3778, 0.125, 0.2074], ["Si", 0.1223, 0.875, 0.2074], ["Ge", 0.3778, 0.625, 0.2074], ["Si", 0.6223, 0.375, 0.2074], ["Ge", 0.8778, 0.125, 0.2074], ["Si", 0.6223, 0.875, 0.2074], ["Ge", 0.8778, 0.625, 0.2074], ["Si", 0.0027, 0.25, 0.166], ["Ge", 0.2472, 0.0, 0.166], ["Si", 0.0027, 0.75, 0.166], ["Ge", 0.2472, 0.5, 0.166], ["Si", 0.5027, 0.25, 0.166], ["Ge", 0.7472, 0.0, 0.166], ["Si", 0.5027, 0.75, 0.166], ["Ge", 0.7472, 0.5, 0.166], ["Si", 0.1223, 0.125, 0.1245], ["Ge", 0.3778, 0.375, 0.1245], ["Si", 0.1223, 0.625, 0.1245], ["Ge", 0.3778, 0.875, 0.1245], ["Si", 0.6223, 0.125, 0.1245], ["Ge", 0.8778, 0.375, 0.1245], ["Si", 0.6223, 0.625, 0.1245], ["Ge", 0.8778, 0.875, 0.1245], ["Si", 0.0046, 0.9995, 0.085], ["Ge", 0.2468, 0.2518, 0.0812], ["Si", 0.0056, 0.4963, 0.0821], ["Ge", 0.2513, 0.7432, 0.0845], ["Si", 0.5031, 0.0037, 0.0819], ["Ge", 0.7463, 0.2499, 0.0821], ["Si", 0.5053, 0.5013, 0.0819], ["Ge", 0.7456, 0.7499, 0.0833], ["Si", 0.1133, 0.3679, 0.037], ["Ge", 0.3909, 0.1376, 0.0392], ["Si", 0.1291, 0.8705, 0.0462], ["Ge", 0.3789, 0.6273, 0.0406], ["Si", 0.6287, 0.3803, 0.0384], ["Ge", 0.8899, 0.1328, 0.0439], ["Si", 0.6187, 0.8743, 0.0407], ["Ge", 0.8894, 0.633, 0.0434], ["Si", 0.0394, 0.205, 0.9928], ["Ge", 0.2463, 0.0074, 0.0074], ["Si", 0.9939, 0.776, 0.0032], ["Ge", 0.2644, 0.4849, 0.0001], ["Si", 0.4851, 0.2885, 0.9963], ["Ge", 0.78, 0.9781, 0.008], ["Si", 0.5182, 0.7324, 0.9992], ["Ge", 0.7439, 0.5367, 0.0004], ["O", 0.384, 0.7311, 0.5814], ["Ge", 0.258, 0.9999, 0.5535], ["Ge", 0.9398, 0.2492, 0.8398], ["O", 0.0901, 0.1457, 0.7198], ["Ge", 0.3728, 0.8644, 0.4808], ["O", 0.8602, 0.6952, 0.5172], ["O", 0.933, 0.1898, 0.9583], ["O", 0.4855, 0.9395, 0.6637], ["Ge", 0.3586, 0.768, 0.7704], ["O", 0.3467, 0.3702, 0.4172], ["O", 0.8555, 0.0166, 0.8885], ["O", 0.1354, 0.4044, 0.5658], ["O", 0.9178, 0.4664, 0.6067], ["O", 0.9926, 0.4022, 0.8376], ["Ge", 0.5157, 0.4983, 0.8571], ["O", 0.7034, 0.0713, 0.6625], ["O", 0.2979, 0.9849, 0.9574], ["O", 0.3495, 0.5066, 0.6752], ["Ge", 0.7416, 0.2569, 0.7748], ["O", 0.0606, 0.2488, 0.5139], ["O", 0.6183, 0.1187, 0.4314], ["O", 0.7558, 0.2357, 0.907], ["Ge", 0.1097, 0.1311, 0.4851], ["O", 0.7873, 0.2517, 0.8252], ["O", 0.0232, 0.5921, 0.7799], ["O", 0.3031, 0.1336, 0.5763], ["O", 0.0638, 0.7062, 0.9674], ["O", 0.2317, 0.3433, 0.8914], ["Ge", 0.4983, 0.7458, 0.9043], ["O", 0.911, 0.1979, 0.6211], ["Ge", 0.8931, 0.0725, 0.652], ["O", 0.5933, 0.546, 0.8139], ["O", 0.4862, 0.2823, 0.5341], ["O", 0.1468, 0.2528, 0.96], ["O", 0.99, 0.3528, 0.7621], ["O", 0.5451, 0.2404, 0.9551], ["O", 0.4356, 0.6199, 0.8787], ["Ge", 0.1243, 0.4007, 0.5118], ["Ge", 0.8371, 0.331, 0.6031], ["Ge", 0.4879, 0.2528, 0.7392], ["O", 0.7308, 0.4055, 0.7584], ["O", 0.595, 0.9806, 0.7391], ["Ge", 0.4611, 0.6756, 0.5404], ["O", 0.1464, 0.6633, 0.7081], ["Ge", 0.6015, 0.4957, 0.7642], ["Ge", 0.097, 0.2987, 0.9142], ["O", 0.7089, 0.8189, 0.6849], ["Ge", 0.1101, 0.8601, 0.8022], ["O", 0.4082, 0.7155, 0.4929], ["O", 0.1528, 0.6182, 0.4249], ["O", 0.1351, 0.439, 0.6453], ["O", 0.0017, 0.1472, 0.8052], ["O", 0.6501, 0.969, 0.8258], ["Ge", 0.422, 0.2361, 0.5796], ["O", 0.2372, 0.7635, 0.8039], ["Ge", 0.0991, 0.4543, 0.7787], ["Ge", 0.9922, 0.1977, 0.7559], ["O", 0.9282, 0.4436, 0.5169], ["O", 0.1022, 0.0774, 0.0036], ["O", 0.2791, 0.3722, 0.5025], ["O", 0.464, 0.7654, 0.9551], ["O", 0.2277, 0.1621, 0.4519], ["O", 0.2745, 0.2482, 0.6677], ["Ge", 0.2688, 0.0718, 0.8274], ["Ge", 0.2426, 0.1483, 0.7051], ["O", 0.4726, 0.8922, 0.8859], ["O", 0.065, 0.9363, 0.924], ["Ge", 0.618, 0.8892, 0.7822], ["Ge", 0.7103, 0.6569, 0.5041], ["O", 0.2893, 0.772, 0.6544], ["O", 0.1788, 0.9982, 0.7928], ["O", 0.198, 0.8985, 0.5884], ["O", 0.6824, 0.7097, 0.4557], ["Ge", 0.0762, 0.4984, 0.6012], ["O", 0.1972, 0.4344, 0.7371], ["O", 0.3714, 0.6268, 0.7481], ["O", 0.381, 0.383, 0.9853], ["O", 0.8882, 0.8681, 0.99], ["O", 0.5314, 0.149, 0.8786], ["O", 0.0263, 0.8336, 0.7587], ["O", 0.0884, 0.6198, 0.8836], ["O", 0.7168, 0.3291, 0.6383], ["Ge", 0.788, 0.3732, 0.5103], ["Ge", 0.6193, 0.2093, 0.6477], ["O", 0.7718, 0.2792, 0.4694], ["O", 0.0123, 0.1992, 0.883], ["O", 0.5951, 0.1981, 0.7731], ["O", 0.4482, 0.5222, 0.5459], ["Ge", 0.8269, 0.1129, 0.9297], ["O", 0.0958, 0.3998, 0.4567], ["O", 0.2427, 0.5439, 0.9504], ["O", 0.5376, 0.1633, 0.6066], ["Ge", 0.6018, 0.2618, 0.9069], ["O", 0.4826, 0.934, 0.4519], ["O", 0.477, 0.4078, 0.7484], ["O", 0.623, 0.6367, 0.9904], ["O", 0.2436, 0.0158, 0.6771], ["O", 0.6138, 0.7197, 0.5398], ["Ge", 0.0213, 0.6881, 0.7387], ["O", 0.2056, 0.4715, 0.8165], ["O", 0.3442, 0.874, 0.7325], ["O", 0.2444, 0.0326, 0.8771], ["O", 0.4967, 0.7938, 0.7937], ["O", 0.5958, 0.4152, 0.8934], ["Ge", 0.5242, 0.0096, 0.8551], ["O", 0.3796, 0.9421, 0.5262], ["Ge", 0.7444, 0.7207, 0.7254], ["O", 0.3525, 0.1715, 0.7425], ["O", 0.8391, 0.1749, 0.7421], ["O", 0.8833, 0.7727, 0.9128], ["Ge", 0.2207, 0.9318, 0.9163], ["O", 0.4264, 0.3815, 0.8388], ["Ge", 0.2665, 0.5597, 0.716], ["O", 0.1237, 0.6529, 0.6], ["O", 0.9367, 0.5705, 0.4466], ["O", 0.9998, 0.4214, 0.921], ["Ge", 0.6216, 0.9484, 0.689], ["O", 0.3776, 0.365, 0.6062], ["O", 0.7457, 0.8034, 0.7701], ["Ge", 0.2842, 0.3895, 0.6472], ["O", 0.2432, 0.849, 0.4524], ["O", 0.2532, 0.7767, 0.9103], ["Ge", 0.4252, 0.4114, 0.5103], ["O", 0.8368, 0.5657, 0.87], ["O", 0.4972, 0.4612, 0.4659], ["Ge", 0.1605, 0.6588, 0.9288], ["Ge", 0.9532, 0.8934, 0.89], ["O", 0.1121, 0.5757, 0.5121], ["O", 0.0013, 0.0581, 0.4556], ["O", 0.887, 0.6696, 0.7122], ["Ge", 0.2743, 0.3548, 0.8421], ["O", 0.8707, 0.8755, 0.4321], ["O", 0.6493, 0.7118, 0.8957], ["O", 0.2394, 0.2222, 0.817], ["O", 0.6309, 0.6125, 0.73], ["Ge", 0.9792, 0.5072, 0.8778], ["O", 0.1443, 0.0153, 0.5186], ["O", 0.8, 0.5493, 0.9501], ["Ge", 0.9633, 0.5911, 0.4989], ["O", 0.0148, 0.8565, 0.8432], ["O", 0.7285, 0.033, 0.9605], ["O", 0.4171, 0.0321, 0.8172], ["O", 0.6937, 0.4997, 0.5081], ["Ge", 0.3414, 0.8951, 0.6812], ["Ge", 0.2445, 0.755, 0.6042], ["O", 0.7728, 0.298, 0.5566], ["O", 0.5334, 0.236, 0.6893], ["Ge", 0.7846, 0.6512, 0.9108]]}, "definitions": "The barrier for holes is the channel's valence edge less the insulator's, and that for electrons is the insulator's conduction edge less the channel's. By our own rule, the glass's valence edge passes over one filled level for every 20 anions, which in oxides usually puts it 0.2 to 0.7 eV under the highest, and with nitrogen can put it further. Its conduction edge passes over up to as many empty levels that are spread over fewer than ten atoms.", "notes_on_the_results": {"why_null": "Most of this design's stacks have no gap, so charge can cross their interfaces and pin the line-up. The mean barriers are left null, as are those of each stack with no gap."}, "run_times": ["r²SCAN and HSE06 on the channel's crystal in our DFT code (8 atoms): 40 s on 16 vCPUs (AMD EPYC).", "melt, quench and vibrations of the glass with PET-MAD, 6 runs (114 atoms): 2,234 to 2,953 s each on 4 vCPUs (AMD EPYC).", "r²SCAN relaxation of the glass in our DFT code, 6 runs (114 atoms): 148 to 634 s each on 16 vCPUs (AMD EPYC, Intel Xeon).", "levels of the glass in our DFT code, once with HSE06 and twice with dielectric-dependent PBE0, 6 runs (114 atoms): 408 to 4,064 s each on 16 vCPUs (AMD EPYC, Intel Xeon).", "melt and quench of the insulator on the channel with PET-MAD, 10 runs (236 atoms): 1,265 to 1,844 s each on 16 vCPUs (AMD EPYC).", "r²SCAN relaxation of the stack in our DFT code, 10 runs (236 atoms): 173 to 905 s each on 16 vCPUs (AMD EPYC, Intel Xeon)."]}